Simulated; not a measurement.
{"formula": "Y2MgSnO6", "space_group": "R3", "property": "band gap", "method": {"name": "HSE06, without phonons or spin–orbit coupling, but for the values that name the coupling", "program": "dft", "known_error": "In our tests on crystals other than halides to which it gave 4 to 6 eV, HSE06 missed 14 measured band gaps by 0.4 eV on average, nearly always too narrow, and 28 edges of absorption by as much, either way."}, "notes": ["The change that spin–orbit coupling makes to the gap is from HSE06 made self-consistent with it.", "Coordinates of k are in the reciprocal axes of the conventional cell."], "structure": {"cell": {"a": 5.532, "c": 14.169}, "sites": [["Y", "3a", 0, 0, 0], ["Y", "3a", 0, 0, 0.5001], ["Mg", "3a", 0, 0, 0.2222], ["Sn", "3a", 0, 0, 0.7188], ["O", "9b", 0.0628, 0.3497, 0.7886], ["O", "9b", 0.0645, 0.7068, 0.2894]], "relaxed_in": "r²SCAN", "starting_structure": "a calculated one from the Alexandria database"}, "values": {"band_gap_eV": 5.43, "gap_type": "indirect", "valence_top_at": "zone-boundary point k = (0.5, 0, 0.5)", "conduction_bottom_at": "Γ", "least_direct_gap_eV": 5.55, "least_direct_gap_at": "Γ", "band_gap_with_spin_orbit_eV": 5.43, "least_direct_gap_with_spin_orbit_eV": 5.55}, "ground_state": {"method": "r²SCAN", "program": "dft", "energy_above_hull_meV_per_atom": 67, "band_gap_eV": 4.45, "band_gap_with_spin_orbit_eV": 4.45, "magnetic_order": "none"}, "run_times": {"this_property": ["HSE06 single point with band energies, 2 runs (10 atoms): 12 s (3×3×3 k-mesh, bands at 2 k-points) and 15 s (50 k-points, bands at 3 k-points) on 16 vCPUs (AMD EPYC).", "HSE06+SOC single point with band energies (10 atoms, 3×3×3 k-mesh, bands at 2 k-points): 54 s on 16 vCPUs (AMD EPYC).", "Together these used 22 vCPU-minutes."]}}